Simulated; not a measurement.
{"material": "amorphous Nb₇₃Ge₂₇ oxide", "nominal_atomic_percent": {"Ge": 8.02, "Nb": 21.69, "O": 70.28}, "how_its_cells_were_made": "The learned potential PET-MAD-S 1.6 cooled 6 melts of about 101 atoms (starting temperature 3200 to 3800 K) at 69 to 83 K/ps, with its pressure corrected to DFT's, to 45% of their starting temperature, and then to 300 K in a few ps. VASP, in r²SCAN+rVV10 without spin, then relaxed each glass's atoms and volume at 0 K. Springs kept the hot anions from pairing. So fast a quench leaves more disorder than a real glass has, and the composition may really crystallise or unmix.", "cell": "Number 1 of 6. One cell's values scatter about the glass's.", "atoms_in_the_cell": {"Ge": 8, "Nb": 22, "O": 71}, "structure": {"method": "A learned potential's quench, last relaxed in r²SCAN+rVV10 by our DFT code.", "cubic_cell_side_angstrom": 11.868, "positions_angstrom": {"Ge": [[3.92, 11.08, 9.97], [9.63, 10.39, 3.4], [4.91, 7.95, 10.64], [5.97, 8.34, 1.49], [9.64, 0.2, 11.17], [8.14, 6.0, 8.39], [4.43, 2.08, 10.84], [0.62, 4.1, 0.67]], "Nb": [[6.03, 6.84, 4.71], [3.53, 5.9, 0.93], [2.97, 8.4, 3.25], [10.24, 3.72, 6.97], [1.03, 0.91, 6.69], [8.91, 6.9, 3.2], [9.33, 1.1, 5.23], [9.72, 6.03, 11.43], [3.51, 10.66, 6.44], [6.91, 2.91, 8.55], [1.18, 1.18, 10.4], [7.49, 11.41, 1.22], [11.38, 0.84, 1.93], [6.44, 11.71, 7.27], [6.3, 2.97, 4.98], [4.64, 1.58, 2.19], [0.33, 6.8, 2.63], [10.83, 3.8, 3.43], [2.62, 11.54, 3.33], [5.98, 8.16, 7.31], [10.34, 3.4, 10.24], [10.4, 9.23, 0.41]], "O": [[7.88, 2.22, 4.36], [0.68, 0.98, 8.66], [1.89, 2.37, 6.72], [4.12, 9.51, 10.67], [0.35, 3.13, 11.06], [9.51, 4.04, 11.79], [2.34, 4.38, 0.74], [6.19, 10.08, 1.46], [4.42, 11.42, 8.32], [10.72, 6.76, 3.79], [11.07, 4.02, 5.31], [11.01, 1.43, 6.2], [3.82, 6.66, 11.07], [2.33, 0.24, 5.17], [4.23, 8.08, 1.61], [6.19, 4.73, 4.75], [1.93, 11.05, 7.33], [8.72, 9.59, 0.9], [4.94, 5.34, 1.74], [2.24, 6.8, 2.06], [9.36, 4.71, 3.03], [8.33, 6.12, 10.14], [0.46, 0.67, 0.37], [5.45, 7.64, 9.05], [8.22, 11.37, 3.0], [8.59, 3.14, 9.39], [6.03, 2.48, 6.78], [7.78, 7.52, 7.69], [9.15, 8.75, 3.56], [0.5, 4.86, 3.04], [11.59, 8.21, 1.56], [6.41, 0.99, 1.53], [11.62, 5.65, 0.75], [10.83, 10.66, 2.14], [8.79, 2.6, 6.71], [4.91, 2.54, 3.78], [6.45, 8.52, 5.38], [2.34, 10.0, 2.28], [10.7, 10.65, 11.06], [10.83, 5.23, 10.04], [10.33, 1.85, 3.54], [7.99, 6.4, 4.7], [5.5, 2.99, 9.79], [4.27, 7.28, 4.09], [2.8, 1.25, 2.09], [6.81, 7.46, 2.74], [1.29, 7.89, 3.94], [6.3, 7.86, 11.7], [6.93, 4.76, 8.07], [4.83, 0.37, 10.95], [10.13, 11.26, 4.83], [2.76, 2.23, 10.31], [6.75, 10.01, 7.76], [9.01, 6.65, 1.26], [0.73, 0.31, 3.19], [4.6, 2.67, 0.59], [7.92, 0.15, 6.1], [2.24, 11.49, 10.38], [9.53, 5.36, 7.51], [11.23, 3.27, 8.4], [7.95, 11.66, 11.17], [3.26, 9.84, 4.59], [10.37, 7.82, 11.05], [4.18, 9.05, 7.02], [10.54, 1.36, 10.27], [5.04, 11.75, 5.96], [11.69, 2.88, 1.75], [9.55, 0.72, 1.01], [7.01, 0.96, 8.66], [4.53, 11.73, 3.06], [5.44, 6.53, 6.48]]}}, "density": {"method": "The volume that VASP's r²SCAN+rVV10 gave after the learned potential's quench.", "known_error": "It was 4% from the measured density (root mean square) in 45 oxide glasses and dense films.", "g_per_cm3": 3.74}, "thermal_conductivity": {"method": "Calculated by the harmonic theory of Allen and Feldman, in r²SCAN+rVV10 without spin, by our plane-wave PAW DFT code. That relaxed the cell's atoms again at its volume, to 0.003 eV/Å, and found its force constants by perturbation theory, at 500 eV and Γ. They were interpolated to 4×4×4 wavevectors, with the long-ranged forces of the Born charges. A mode's diffusivity sums its couplings to the others by the heat flux, and we gave that sum's delta function a Gaussian's standard deviation of 1.1 meV, which is four spacings of the lower half of the modes. The modes have Bose–Einstein statistics, and the structure is frozen at every temperature. Anharmonicity, the long free paths of sound waves, any electrons' heat and a film's interfaces are left out.", "known_error": "It usually reads low, and it failed its check on films. For about 55 bulk oxide glasses at room temperature, it gave a median 0.8 of the measured value, and 0.65 to 1.1 for eight in ten. About a quarter of those were measured as diffusivities, which we multiplied by our own heat capacities. For 19 oxide and nitride films the median was 0.8 too, but that range was 0.5 to 1.6, and it predicted the changes between one laboratory's films no better than assuming none. In–Zn and In–Ga–Zn oxides read 0.45 to 0.75, and no oxide of Hf or Zr could be checked. Other temperatures are nearly unchecked, and the cold values can be much lower still, as Si₃N₄'s was at 100 K.", "at_300_k_w_per_m_k": 0.599, "along_x_y_and_z_at_300_k_w_per_m_k": [0.581, 0.622, 0.592], "by_temperature_w_per_m_k": {"100 K": 0.33, "150 K": 0.434, "200 K": 0.506, "250 K": 0.559, "300 K": 0.599, "400 K": 0.651, "500 K": 0.682, "600 K": 0.702}}, "dielectric_response": {"method": "Perturbation theory in r²SCAN+rVV10 by our DFT code, on a shifted 2×2×2 mesh, with the ions' part from the harmonic modes at Γ. One soft mode can dominate that part in a cell.", "known_error": "These weren't themselves checked against measurements. In 356 oxide cells both constants were a median 2% above those of a method in VASP, whose static constant erred by about 25% against measured oxides. That one was 1.6 to 1.8 times too high for five of nine films with much La or Zr, and only 0.4 to 0.6 of the four highest measured constants, those of Nb₂O₅, SrTa₂O₆, LaLuO₃ and a bismuth borate.", "electronic_dielectric_constant": 3.63, "static_dielectric_constant": 15.9, "mean_born_charges_e": {"Ge": 3.78, "Nb": 5.85, "O": -2.24}}, "run_times": ["r²SCAN+rVV10 relaxation, perturbation theory with a field and Allen–Feldman sums in our DFT code (101 atoms): 1,667 s on 16 vCPUs (AMD EPYC)."]}